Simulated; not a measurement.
{"formula": "CaV2O6", "space_group": "C2/c", "property": "shifts of the vibrations at Γ with pressure", "method": {"name": "harmonic modes at Γ, from force constants by perturbation theory in r²SCAN, in cells with 2% less and more volume, with the shape and atoms relaxed", "program": "The DFT code, with our own scripts for the modes and their slopes", "known_error": "In our tests on 14 insulators without moments, half of 62 measured slopes, all under 10 cm⁻¹ per GPa, were met within 0.4, and nine in ten within 1.1."}, "notes": ["A Grüneisen parameter is −d ln ν/d ln V, and a slope is that times the frequency over the bulk modulus, both at zero pressure and 0 K.", "Under 50 cm⁻¹ neither a Grüneisen parameter nor a slope counts as a value, since a small error in the forces can change them much.", "In our tests, two codes' Grüneisen parameters differed by up to 0.15 for lines above 170 cm⁻¹, and mostly by up to 0.4 for those from 90 to 150, and none under 90 was compared. For a line near 90 cm⁻¹ that pressure softens fast, they were −5.9 and −4.4.", "Polar modes are taken at their transverse frequencies.", "The cell's angles change too, so the axes' changes needn't add up to the volume's.", "The remaining notes are on the crystal's structure and ground state.", "In our tests on thirteen oxides of pentavalent V, the gap in r²SCAN was from 13% narrower than the measured one to 30% wider, and more often wider."], "values": {"highest_mode_slope_cm-1_per_GPa": 5.3, "highest_mode_gruneisen_parameter": 0.2, "least_gruneisen_parameter_of_modes_from_50_cm-1": -3.3, "modes": [{"frequency_cm-1": 43, "symmetry": "Bg", "allowed_in": "Raman", "gruneisen_parameter": null, "slope_cm-1_per_GPa": null, "kinetic_energy_and_motion": "O 51%, V 48%"}, {"frequency_cm-1": 71, "symmetry": "Ag", "allowed_in": "Raman", "gruneisen_parameter": -1.1, "slope_cm-1_per_GPa": -2.2, "kinetic_energy_and_motion": "V 50%, O 49%"}, {"frequency_cm-1": 81, "symmetry": "Bu", "allowed_in": "infrared", "gruneisen_parameter": -0.9, "slope_cm-1_per_GPa": -2.1, "kinetic_energy_and_motion": "O 89%"}, {"frequency_cm-1": 84, "symmetry": "Au", "allowed_in": "infrared", "gruneisen_parameter": -3.3, "slope_cm-1_per_GPa": -7.5, "kinetic_energy_and_motion": "O 60%, Ca 21%, V 19%"}, {"frequency_cm-1": 100, "symmetry": "Ag", "allowed_in": "Raman", "gruneisen_parameter": -1.5, "slope_cm-1_per_GPa": -4.1, "kinetic_energy_and_motion": "O 85%"}, {"frequency_cm-1": 108, "symmetry": "Ag", "allowed_in": "Raman", "gruneisen_parameter": 0.6, "slope_cm-1_per_GPa": 1.7, "kinetic_energy_and_motion": "O 49%, V 38%"}, {"frequency_cm-1": 111, "symmetry": "Bg", "allowed_in": "Raman", "gruneisen_parameter": -0.5, "slope_cm-1_per_GPa": -1.5, "kinetic_energy_and_motion": "O 45%, Ca 38%, V 17%"}, {"frequency_cm-1": 121, "symmetry": "Bu", "allowed_in": "infrared", "gruneisen_parameter": -0.2, "slope_cm-1_per_GPa": -0.6, "kinetic_energy_and_motion": "O 66%, Ca 19%"}, {"frequency_cm-1": 133, "symmetry": "Ag", "allowed_in": "Raman", "gruneisen_parameter": -0.6, "slope_cm-1_per_GPa": -2.2, "kinetic_energy_and_motion": "O 52%, Ca 26%, V 21%"}, {"frequency_cm-1": 161, "symmetry": "Bg", "allowed_in": "Raman", "gruneisen_parameter": -0.6, "slope_cm-1_per_GPa": -2.7, "kinetic_energy_and_motion": "O 62%, Ca 22%, V 16%"}, {"frequency_cm-1": 174, "symmetry": "Au", "allowed_in": "infrared", "gruneisen_parameter": -0.3, "slope_cm-1_per_GPa": -1.4, "kinetic_energy_and_motion": "O 79%"}, {"frequency_cm-1": 180, "symmetry": "Bu", "allowed_in": "infrared", "gruneisen_parameter": 0.22, "slope_cm-1_per_GPa": 1.1, "kinetic_energy_and_motion": "Ca 53%, O 34%"}, {"frequency_cm-1": 200, "symmetry": "Bg", "allowed_in": "Raman", "gruneisen_parameter": 0.03, "slope_cm-1_per_GPa": 0.2, "kinetic_energy_and_motion": "O 51%, V 28%, Ca 22%"}, {"frequency_cm-1": 206, "symmetry": "Au", "allowed_in": "infrared", "gruneisen_parameter": 0.27, "slope_cm-1_per_GPa": 1.5, "kinetic_energy_and_motion": "O 67%, V 23%"}, {"frequency_cm-1": 218, "symmetry": "Bu", "allowed_in": "infrared", "gruneisen_parameter": -0.03, "slope_cm-1_per_GPa": -0.2, "kinetic_energy_and_motion": "O 66%, V 30%"}, {"frequency_cm-1": 219, "symmetry": "Bg", "allowed_in": "Raman", "gruneisen_parameter": 0.14, "slope_cm-1_per_GPa": 0.8, "kinetic_energy_and_motion": "O 72%, Ca 20%"}, {"frequency_cm-1": 243, "symmetry": "Au", "allowed_in": "infrared", "gruneisen_parameter": 0.22, "slope_cm-1_per_GPa": 1.5, "kinetic_energy_and_motion": "O 68%, V 32%"}, {"frequency_cm-1": 246, "symmetry": "Ag", "allowed_in": "Raman", "gruneisen_parameter": 0.41, "slope_cm-1_per_GPa": 2.7, "kinetic_energy_and_motion": "O 72%, V 18%"}, {"frequency_cm-1": 261, "symmetry": "Bg", "allowed_in": "Raman", "gruneisen_parameter": 0.41, "slope_cm-1_per_GPa": 2.9, "kinetic_energy_and_motion": "Ca 46%, O 44%"}, {"frequency_cm-1": 264, "symmetry": "Ag", "allowed_in": "Raman", "gruneisen_parameter": 1.29, "slope_cm-1_per_GPa": 9.2, "kinetic_energy_and_motion": "Ca 47%, O 26%, V 26%"}, {"frequency_cm-1": 272, "symmetry": "Bu", "allowed_in": "infrared", "gruneisen_parameter": 1.52, "slope_cm-1_per_GPa": 11.1, "kinetic_energy_and_motion": "Ca 55%, O 29%, V 16%"}, {"frequency_cm-1": 274, "symmetry": "Au", "allowed_in": "infrared", "gruneisen_parameter": 1.5, "slope_cm-1_per_GPa": 11.1, "kinetic_energy_and_motion": "O 53%, Ca 41%"}, {"frequency_cm-1": 280, "symmetry": "Bg", "allowed_in": "Raman", "gruneisen_parameter": 1.97, "slope_cm-1_per_GPa": 14.8, "kinetic_energy_and_motion": "O 51%, Ca 42%"}, {"frequency_cm-1": 296, "symmetry": "Ag", "allowed_in": "Raman", "gruneisen_parameter": 0.34, "slope_cm-1_per_GPa": 2.7, "kinetic_energy_and_motion": "O 97%"}, {"frequency_cm-1": 306, "symmetry": "Bu", "allowed_in": "infrared", "gruneisen_parameter": 0.54, "slope_cm-1_per_GPa": 4.4, "kinetic_energy_and_motion": "O 80%, Ca 15%"}, {"frequency_cm-1": 307, "symmetry": "Bg", "allowed_in": "Raman", "gruneisen_parameter": -0.09, "slope_cm-1_per_GPa": -0.8, "kinetic_energy_and_motion": "O 87%"}, {"frequency_cm-1": 333, "symmetry": "Au", "allowed_in": "infrared", "gruneisen_parameter": 0.1, "slope_cm-1_per_GPa": 0.9, "kinetic_energy_and_motion": "O 88%"}, {"frequency_cm-1": 344, "symmetry": "Bu", "allowed_in": "infrared", "gruneisen_parameter": 0.39, "slope_cm-1_per_GPa": 3.6, "kinetic_energy_and_motion": "O 75%, V 15%"}, {"frequency_cm-1": 355, "symmetry": "Au", "allowed_in": "infrared", "gruneisen_parameter": 0.34, "slope_cm-1_per_GPa": 3.3, "kinetic_energy_and_motion": "O 87%"}, {"frequency_cm-1": 362, "symmetry": "Ag", "allowed_in": "Raman", "gruneisen_parameter": 0.39, "slope_cm-1_per_GPa": 3.8, "kinetic_energy_and_motion": "O 82%, V 16%"}, {"frequency_cm-1": 371, "symmetry": "Bg", "allowed_in": "Raman", "gruneisen_parameter": 0.58, "slope_cm-1_per_GPa": 5.8, "kinetic_energy_and_motion": "O 82%"}, {"frequency_cm-1": 373, "symmetry": "Bu", "allowed_in": "infrared", "gruneisen_parameter": 0.44, "slope_cm-1_per_GPa": 4.4, "kinetic_energy_and_motion": "O 91%"}, {"frequency_cm-1": 380, "symmetry": "Ag", "allowed_in": "Raman", "gruneisen_parameter": 0.43, "slope_cm-1_per_GPa": 4.4, "kinetic_energy_and_motion": "O 91%"}, {"frequency_cm-1": 388, "symmetry": "Bg", "allowed_in": "Raman", "gruneisen_parameter": 0.6, "slope_cm-1_per_GPa": 6.3, "kinetic_energy_and_motion": "O 92%"}, {"frequency_cm-1": 417, "symmetry": "Au", "allowed_in": "infrared", "gruneisen_parameter": 0.49, "slope_cm-1_per_GPa": 5.5, "kinetic_energy_and_motion": "O 90%"}, {"frequency_cm-1": 502, "symmetry": "Bu", "allowed_in": "infrared", "gruneisen_parameter": 0.37, "slope_cm-1_per_GPa": 5.0, "kinetic_energy_and_motion": "O 63%, V 36%"}, {"frequency_cm-1": 533, "symmetry": "Ag", "allowed_in": "Raman", "gruneisen_parameter": 0.46, "slope_cm-1_per_GPa": 6.6, "kinetic_energy_and_motion": "O 69%, V 31%"}, {"frequency_cm-1": 587, "symmetry": "Au", "allowed_in": "infrared", "gruneisen_parameter": 0.31, "slope_cm-1_per_GPa": 4.8, "kinetic_energy_and_motion": "V 71%, O 29%"}, {"frequency_cm-1": 590, "symmetry": "Bg", "allowed_in": "Raman", "gruneisen_parameter": 0.23, "slope_cm-1_per_GPa": 3.6, "kinetic_energy_and_motion": "V 71%, O 29%"}, {"frequency_cm-1": 655, "symmetry": "Bu", "allowed_in": "infrared", "gruneisen_parameter": 0.54, "slope_cm-1_per_GPa": 9.5, "kinetic_energy_and_motion": "O 79%, V 21%; stretches V–O"}, {"frequency_cm-1": 660, "symmetry": "Ag", "allowed_in": "Raman", "gruneisen_parameter": 0.57, "slope_cm-1_per_GPa": 10.1, "kinetic_energy_and_motion": "O 79%, V 21%; stretches V–O"}, {"frequency_cm-1": 818, "symmetry": "Au", "allowed_in": "infrared", "gruneisen_parameter": 0.34, "slope_cm-1_per_GPa": 7.6, "kinetic_energy_and_motion": "O 70%, V 29%; stretches V–O"}, {"frequency_cm-1": 833, "symmetry": "Bg", "allowed_in": "Raman", "gruneisen_parameter": 0.28, "slope_cm-1_per_GPa": 6.4, "kinetic_energy_and_motion": "O 69%, V 30%; stretches V–O"}, {"frequency_cm-1": 877, "symmetry": "Bu", "allowed_in": "infrared", "gruneisen_parameter": 0.31, "slope_cm-1_per_GPa": 7.3, "kinetic_energy_and_motion": "O 69%, V 31%; stretches V–O"}, {"frequency_cm-1": 911, "symmetry": "Ag", "allowed_in": "Raman", "gruneisen_parameter": 0.15, "slope_cm-1_per_GPa": 3.7, "kinetic_energy_and_motion": "O 67%, V 33%; stretches V–O"}, {"frequency_cm-1": 914, "symmetry": "Au", "allowed_in": "infrared", "gruneisen_parameter": 0.22, "slope_cm-1_per_GPa": 5.3, "kinetic_energy_and_motion": "O 82%, V 18%; stretches V–O"}, {"frequency_cm-1": 920, "symmetry": "Bg", "allowed_in": "Raman", "gruneisen_parameter": 0.25, "slope_cm-1_per_GPa": 6.2, "kinetic_energy_and_motion": "O 81%, V 19%; stretches V–O"}, {"frequency_cm-1": 959, "symmetry": "Bg", "allowed_in": "Raman", "gruneisen_parameter": 0.19, "slope_cm-1_per_GPa": 4.8, "kinetic_energy_and_motion": "O 86%; stretches V–O"}, {"frequency_cm-1": 962, "symmetry": "Au", "allowed_in": "infrared", "gruneisen_parameter": 0.15, "slope_cm-1_per_GPa": 3.9, "kinetic_energy_and_motion": "O 86%; stretches V–O"}, {"frequency_cm-1": 986, "symmetry": "Ag", "allowed_in": "Raman", "gruneisen_parameter": 0.21, "slope_cm-1_per_GPa": 5.6, "kinetic_energy_and_motion": "O 80%, V 20%; stretches V–O"}, {"frequency_cm-1": 987, "symmetry": "Bu", "allowed_in": "infrared", "gruneisen_parameter": 0.2, "slope_cm-1_per_GPa": 5.3, "kinetic_energy_and_motion": "O 78%, V 22%; stretches V–O"}], "bulk_modulus_GPa": 37, "percent_change_of_axes_for_1_percent_of_volume": {"a": 0.18, "b": 0.52, "c": 0.23}}, "measured": ["Measured on CaV2O6 (C2/m): bulk modulus 49.1 GPa (powder, high-pressure synchrotron X-ray diffraction)."], "structure": {"cell": {"a": 10.572, "b": 9.799, "c": 5.902, "beta": 109.81}, "sites": [["Ca", "4e", 0, 0.1074, 0.25], ["V", "8f", 0.2011, 0.4204, 0.2384], ["O", "8f", 0.1311, 0.0672, 0.6533], ["O", "8f", 0.1397, 0.4968, 0.4537], ["O", "8f", 0.1551, 0.2601, 0.2099]], "relaxed_in": "r²SCAN", "starting_structure": "a calculated one from the Alexandria database"}, "ground_state": {"method": "r²SCAN", "program": "dft", "energy_above_hull_meV_per_atom": 7, "magnetic_order": "none"}, "notes_on_the_results": {"notes": ["A separate calculation of its harmonic spectrum, by frozen waves, found no imaginary mode at its own wavevectors.", "The remaining notes are on the crystal's structure and ground state.", "The crystal lies 7 meV per atom above another structure of this formula, one from the Materials Project in space group C2/m."]}, "run_times": {"this_property": ["r²SCAN relaxation in a fixed cell, 9 runs (18 atoms, 144 k-points): from 11 s (2 steps) to 29 s (5 steps) on 16 vCPUs (AMD EPYC), summing to 2.7 min.", "r²SCAN DFPT Γ-point phonons with their ground state, 3 runs (18 atoms, 36 k-points): 35 to 44 s each on 16 vCPUs (Intel Xeon), summing to 1.9 min.", "Together these used 74 vCPU-minutes."]}}